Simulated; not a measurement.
{"formula": "BiNi2Te2", "space_group": "R-3m", "property": "optical response and colour of a metal", "method": {"name": "r²SCAN+rVV10", "program": "dft", "known_error": "In our tests on 21 metals, its reflectance near 633 nm missed the measured one by 4 percentage points in the median, but by 19 to 28 in copper, TiN and AuAl₂, and in an earlier test by 38 in VN."}, "notes": ["The spectrum is that of independent particles, without local fields or spin–orbit coupling. The free electrons' damping isn't calculated, but taken as 0.1 eV. The transitions between bands are smeared by 0.1 eV, and their lifetimes, which would smooth peaks and dips, are left out.", "A reflectance is a flat surface's at normal incidence, and the colour is that of its mirror reflection in daylight. They and ε are means over polarisations. The film is free-standing and has that mean ε, and the sunlight is AM1.5G. The sphere is far smaller than the wavelength, and a value for a range is a mean over photon energy. The dip is the lowest clear local minimum from 390 to 750 nm, and its place is only rough.", "Local fields would change ε most for light polarised perpendicular to its layers.", "The lowest plasmon is taken as the first energy at which ε₁ rises through zero with an ε₂ under 2, or under 5 if that zero is sharp. The strongest peak of energy loss can lie far higher. Over 8 eV ε₁ often grazes zero, so the plasmon can be many eV wide, and another zero could have counted. Its energy hasn't been tested against measurement."], "caution": "The crystal's structure or ground state is in some doubt; see the notes after the results.", "values": {"unscreened_plasma_energy_of_free_electrons_eV": 5.73, "least_unscreened_plasma_energy_over_polarisations_eV": 4.43, "polarisation_of_plasmon_and_onset": "across c", "lowest_plasmon_eV": 17.51, "interband_onset_eV": null, "reflectance_percent": {"450 nm": 61, "550 nm": 58, "633 nm": 57, "650 nm": 58}, "permittivity_at_633_nm": {"ε1": -4.0, "ε2": 14}, "dip_in_reflectance": {"wavelength_nm": 600, "reflectance_percent": 56}, "interband_ε2": {"0.5 eV": 81, "0.75 eV": 54, "1 eV": 38, "1.25 eV": 30, "1.5 eV": 17, "2 eV": 14, "3 eV": 12, "5 eV": 5.6}, "plasmonic_quality_−ε1/ε2_at_633_nm": 0.29, "colour_CIELAB": {"L*": 81, "a*": -1, "b*": -3, "C*": 3}, "sunlight_absorbed_by_an_opaque_piece_percent": 31, "daylight_through_a_10_nm_film_percent": 25, "width_of_hyperbolic_range_eV": 0.0, "absorption_of_a_small_sphere_in_water_um2_per_um3": {"400 to 700 nm": 17, "700 to 1350 nm": 4.6}, "mean_interband_ε2_from_800_to_2500_nm": 41}, "structure": {"cell": {"a": 3.86, "c": 25.459}, "sites": [["Bi", "3a", 0, 0, 0], ["Ni", "6c", 0, 0, 0.4012], ["Te", "6c", 0, 0, 0.2229]], "relaxed_in": "r²SCAN+rVV10", "starting_structure": "a calculated one from the Alexandria database"}, "ground_state": {"method": "r²SCAN+rVV10", "program": "dft", "energy_above_hull_meV_per_atom": 117, "magnetic_order": "none"}, "notes_on_the_results": {"notes": ["The free electrons' plasma energy is 5.73 eV (6.3 across c and 4.4 along c). The plasmon is given for light polarised across c, where the crystal conducts best. That polarisation's ε₁ first rises through zero at 7.44 eV, but with an ε₂ of 2.8 that is too damped to count as a plasmon. With such a loss a zero counts only if its width is under a fifth of its energy, and this one's width is 2.16 eV. The lowest zero that is sharp, or has little loss, is the plasmon at 17.51 eV.", "Up to 8 eV, the mean ε₂ of the transitions between bands has a local peak of 18 at 2.3 eV. For light polarised across c, the ε₂ of the transitions between bands is already over 1 at 0.3 eV, the lowest energy that is looked at, so no onset is given. A clear window, in which it stays under 1 just above the plasmon, is looked for only where the plasmon lies under 5 eV.", "At 633 nm, by axis, ε is −8.8 + 14i across c and 5.6 + 14i along c. Depending on the polarisation, it reflects 63% across c and 43% along c, a contrast of 21 points by the unrounded values.", "The absorption of a small sphere of it in water has no strong, clear peak between 0.5 and 5 eV, but rises to 93 μm² per μm³ by 5 eV. The sphere's plasmon needs ε₁ near −3.5 and a small ε₂.", "From 1.78 eV to 2.59 eV, ε₁ is negative for one polarisation and positive for another, and that is the widest of several such stretches. But to count as hyperbolic it has to be larger in size than ε₂ in both, and no such range is 0.05 eV wide. Within that stretch it comes nearest at 2.04 eV, where ε is −7.5 + 14i across c and 7.3 + 16i along c.", "The remaining notes are on the crystal's structure and ground state.", "Another structure of this formula, one built by analogy with a form of Ni₂SbTe₂, in space group P6_3/mmc, lies 108 meV per atom below the crystal."]}, "run_times": {"this_property": ["r²SCAN+rVV10 single point with independent-particle optics (5 atoms, 675 k-points, 85 bands, k·p interpolation between the k-points): 2.5 min on 4 vCPUs (Intel Xeon)."]}}